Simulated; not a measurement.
{"formula": "BaMnSiSe4", "space_group": "P2_1/m", "property": "electric field gradients and quadrupole couplings", "method": {"name": "r²SCAN+rVV10", "program": "dft", "known_error": "In our tests on 74 crystals, none a known magnet or with a U, 83 quadrupole couplings lay typically 10% from the measured ones, but small ones can be far off, and in four salts with nearly degenerate d orbitals Fe's Mössbauer splittings were mostly 1.6 to 3 times too large."}, "notes": ["The gradients are for atoms at rest. Vzz is the tensor's principal value of largest size. A coupling is the size of eQVzz/h, for the isotope's tabulated quadrupole moment Q (Stone, IAEA, INDC(NDS)-0833, 2021). A site's number counts its element's sites in the structure's order.", "The gradients are those of the magnetic state, whose order, uneven filling of the orbitals or slight distortion can give a site a gradient or an asymmetry that the structure's symmetry forbids. Where it makes a site's atoms differ, the largest is given. An NQR line leaves out the hyperfine field of that order, which would split it.", "The remaining notes are on the crystal's structure and ground state.", "Without a U, the gap in r²SCAN+rVV10 of a compound with moments on an open d shell can be several times too narrow.", "r²SCAN+rVV10 can choose the wrong magnetic order, or give one to a crystal that really has none."], "caution": "Some of these results are doubtful; see the notes after them.", "structure": {"cell": {"a": 6.25, "b": 7.084, "c": 8.663, "beta": 105.61}, "sites": [["Ba", "2e", 0.2371, 0.25, 0.0638], ["Mn", "2e", 0.1671, 0.25, 0.5134], ["Si", "2e", 0.7814, 0.25, 0.6826], ["Se", "2e", 0.5327, 0.25, 0.4423], ["Se", "2e", 0.6613, 0.25, 0.9049], ["Se", "4f", 0.034, 0.0071, 0.7115]], "relaxed_in": "r²SCAN+rVV10", "starting_structure": "a calculated one from the Alexandria database"}, "values": {"sites": {"Ba": {"Vzz_1e21_V_per_m2": -3.14, "asymmetry": 0.25, "isotope": "137Ba", "quadrupole_coupling_size_MHz": 17.9, "highest_NQR_line_MHz": 9.05}, "Mn": {"Vzz_1e21_V_per_m2": -2.93, "asymmetry": 0.97, "Vzz_axis": "at 23° to its shortest bond (to Se)", "isotope": "55Mn", "quadrupole_coupling_size_MHz": 23.4, "highest_NQR_line_MHz": 6.22}, "Si": {"Vzz_1e21_V_per_m2": -1.09, "asymmetry": 0.74}, "Se1": {"Vzz_1e21_V_per_m2": 27.9, "asymmetry": 0.76}, "Se2": {"Vzz_1e21_V_per_m2": 25.2, "asymmetry": 0.1}, "Se3": {"Vzz_1e21_V_per_m2": 20.5, "asymmetry": 0.16}}}, "ground_state": {"method": "r²SCAN+rVV10", "program": "dft", "energy_above_hull_meV_per_atom": 69, "magnetic_order": "antiferromagnetic"}, "notes_on_the_results": {"notes": ["By Löwdin's projections, Mn's d orbitals hold 5.34 electrons, and dxy + dx²−y² − (dxz + dyz)/2 − dz² is −0.03, with z along the axis of Vzz. These counts move charge from anions to cations, so they compare only between sites with like neighbours, and to about 0.03 electron. A positive imbalance makes Vzz more positive, but uneven p orbitals, which aren't counted, often outweigh it.", "Where the asymmetry is near 1, Vzz's sign and axis say little."]}, "run_times": {"this_property": ["r²SCAN+rVV10 single point with electric field gradients (28 atoms, 60 k-points, spin-polarised): 1.7 min on 16 vCPUs (Intel Xeon).", "r²SCAN+rVV10 single point (28 atoms, 60 k-points, spin-polarised): 56 s on 16 vCPUs (AMD EPYC).", "Together these used 42 vCPU-minutes."]}}